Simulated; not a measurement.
{"formula": "CuMg4O5", "space_group": "I4/mmm", "property": "orbital make-up of the electronic states", "method": {"name": "r²SCAN+U (U = 3 eV on Cu), with Löwdin's projections of the states", "program": "our DFT code", "known_error": "In our tests on eleven compounds of Cr to Ni, VASP's U, which acts on other orbitals than our DFT code's, gave the d states 1 to 9 points more of the valence edge, in one made the lowest empty state another band's, and moved the d states' centre up by up to 0.4 eV and the anion's p down by up to 0.6 in the five where those were compared, while another choice of orbitals often changes a share by 10 to 60% of itself."}, "notes": ["Our DFT code projects the states on free atoms' orbitals, made orthogonal by Löwdin's method, and our own script averages over energy, so counts and shares are approximate.", "A shell's centre is the mean energy of the middle 80% of its filled states, over all its element's atoms, and its marks are the means around their 10% and 90% points. Its count includes its share of the bonds, so a formally empty shell has one too.", "What a shell has below the lowest energy that is counted, as in the 2s bands of N, O and F, is left out, so its count can be short.", "Energies are from the Fermi level, and states are counted down to −12 eV. A shell may have gaps between its marks, so its centre is a mean and needn't be a level. Weight in a distant band can pull a mark far out, and the centre too.", "The U lowers the filled states of the shell that it acts on and raises the empty ones, so these figures depend on its size.", "Densities of states are of both spins, and are converged to about 5%, except beside narrow peaks and in dips. Those at the Fermi level are averaged over about 0.1 eV, so beside a steep edge they take in its tail.", "The rest of the states lies in shells that aren't named, such as most elements' outer s, or in no orbital, as between the atoms. Most metals' empty p shells aren't projected on, so their neighbours' counts and shares take in part of that weight.", "The remaining notes are on the crystal's structure and ground state.", "r²SCAN+U can choose the wrong magnetic order, or give one to a crystal that really has none."], "caution": "The crystal's structure or ground state is in some doubt; see the notes after the results.", "values": {"filled_shells": {"Cu 3d": {"electrons_per_atom": 9.2, "centre_eV": -4.57, "lower_mark_eV": -6.8, "upper_mark_eV": -2.3}, "O 2p": {"electrons_per_atom": 5.5, "centre_eV": -4.27, "lower_mark_eV": -6.4, "upper_mark_eV": -2.6}}, "states_at_the_fermi_level_per_eV_per_atom": 0.059, "mean_states_per_eV_per_atom_in_ranges_from_the_fermi_level": {"−1.5 to 0 eV": 0.069, "−0.3 to 0 eV": 0.044, "0 to 0.3 eV": 0.068, "0 to 1.5 eV": 0.067}, "shares_at_the_fermi_level_percent": {"Cu 3d": 61, "O 2p": 34, "the rest": 5}, "states_at_the_fermi_level_per_eV_per_atom_of_its_element": {"Cu 3d": 0.36, "O 2p": 0.04}}, "structure": {"cell": {"a": 3.007, "c": 20.64}, "sites": [["Cu", "2a", 0, 0, 0], ["Mg", "4e", 0, 0, 0.1996], ["Mg", "4e", 0, 0, 0.4028], ["O", "2b", 0, 0, 0.5], ["O", "4e", 0, 0, 0.0987], ["O", "4e", 0, 0, 0.3007]], "relaxed_in": "r²SCAN+U (U = 3 eV on Cu)", "starting_structure": "a calculated one from the Materials Project"}, "ground_state": {"method": "r²SCAN+U", "program": "our DFT code", "energy_above_hull_meV_per_atom": 42, "magnetic_order": "ferromagnetic", "kind_of_order_is_decided_in_this_method": false}, "notes_on_the_results": {"notes": ["Within 1.5 eV of the Fermi level the density of states, per eV and atom and averaged over about 0.1 eV, is highest (0.23) at +0.75 eV. It stays above half of that from +0.58 to +0.88 eV. Within 1.5 eV of the Fermi level it is lowest (0.000) at the upper end of that range.", "The remaining notes are on the crystal's structure and ground state.", "Another structure of this formula, one from the Materials Project in space group C2/m, lies 15 meV per atom below the crystal.", "The magnetic order is undecided, since the lowest states are too close to rank with confidence.", "The Cu ions lie on a symmetry axis and, by a rough count from the net moment, may have their d level partly filled, and no run started from a Jahn–Teller distortion that alternates from ion to ion. So r²SCAN+U could have missed a gap that needs such a distortion, or an order of the orbitals or charges.", "The electrons with a U may settle in several states, and this is the lowest that a search found in this cell.", "The crystal comes out as a metal with its U, which suits insulators: a U favours moments, and an order of charges or orbitals that would open a gap can be missed."]}, "run_times": {"this_property": ["Our DFT code, r²SCAN+U single point with density of states (10 atoms, 12×12×12 k-mesh, 22×22×22 k-mesh for the density of states, spin-polarised): 50 s on 16 vCPUs (AMD EPYC)."]}}